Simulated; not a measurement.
{"formula": "LaMg3", "space_group": "Fm-3m", "property": "Raman spectrum", "method": {"name": "harmonic modes at Γ, from force constants by perturbation theory in r²SCAN", "program": "The DFT code, with our own scripts for the modes and their symmetries", "known_error": "In our tests on 8 metals, half of 23 measured Raman lines were met within 2.1%, but three were 13 to 15% off."}, "notes": ["The lines' areas aren't calculated.", "The k-points can move a metal's low modes far: in our tests a denser mesh raised one by half in one metal, and made a large imaginary one real in another."], "caution": "Some of these results are doubtful; see the notes after them.", "structure": {"cell": {"a": 7.501}, "sites": [["La", "4a", 0, 0, 0], ["Mg", "4b", 0.5, 0.5, 0.5], ["Mg", "8c", 0.25, 0.25, 0.25]], "relaxed_in": "r²SCAN", "starting_structure": "a measured one from the Crystallography Open Database"}, "values": {"lines_allowed_by_symmetry": 1, "strongest_line_cm-1": 188, "strongest_line_percent_of_area": null, "strongest_line_efficiency_1e-9_per_cm_per_sr": null, "total_efficiency_1e-9_per_cm_per_sr": null, "lines": [{"frequency_cm-1": 188, "symmetry": "T2g", "kinetic_energy_and_motion": "Mg 100%"}], "optical_modes_by_where_symmetry_allows_them": {"Raman": "T2g", "infrared": "2T1u"}}, "ground_state": {"method": "r²SCAN", "program": "dft", "energy_above_hull_meV_per_atom": 0, "magnetic_order": "none"}, "notes_on_the_results": {"notes": ["In r²SCAN the crystal has no gap, so any laser would be in resonance.", "A separate calculation of its harmonic spectrum, by frozen waves, found no imaginary mode at its own wavevectors.", "The remaining notes are on the crystal's structure and ground state.", "Learned potentials relaxed some other structures of this formula and put them higher, and DFT didn't calculate them, so one may still be lower."]}, "run_times": {"this_property": ["r²SCAN DFPT Γ-point phonons with their ground state (4 atoms, 2,000 k-points): 1.9 min on 16 vCPUs (AMD EPYC)."]}}